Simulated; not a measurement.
{"material": "amorphous SiO₂/largely crystalline HfO₂ with an oxide layer of 75% B and 25% In", "family": "dipole layers between amorphous silica and largely crystalline hafnia", "design": {"dopant": "B", "codopant": "In", "share": 25}, "added_cations_1e14_per_cm2": {"B": 5.44, "In": 1.81}, "method": "Learned potentials made this structure. NEP89 quenched the two films, and PET-MAD relaxed them, and then, with every mass set to 25 u, melted the middle of the stack at 5000 K, held it at 3200 K for 4.5 ps, cooled it to 1400 K in 9 ps and then to 100 K, and relaxed it. r²SCAN at 500 eV (PAW, Γ point, dipole correction) then relaxed it for up to 12 steps, towards 0.12 eV/Å. Atoms tagged 0 stayed where the potentials put them, and those tagged 2 moved as one body. The undoped stacks' and crystalline oxides' values were calculated beforehand in the DFT code, with the same PAW files. A threshold shift is the vacuum step of a blank, which is the same stack with a layer of HfO₂, less this stack's.", "check_against_measurements": "This method missed its check: for six elements, differences between mean shifts were 0.32 V off, where 0.25 was allowed and predicting no change gives 0.44. That supports a large change's direction, and not its size. The other quantities are unchecked. No measured shift was compared for B. No measured shift was compared for In.", "limits": "There is no silicon channel, gate metal or fixed charge, and the layer was put at the interface by hand. The potentials have no explicit long-range electrostatics. PET-MAD's energies favour large dipoles more than r²SCAN's do, so it probably exaggerates differences between layers. The slab's free faces can set its gap. The melt's height is fixed by an assumed volume for each oxide, which the added thickness mostly repeats.", "note": "This is one small glass. Its step scatters from glass to glass by 0.6 to 1.2 V, depending on the layer, so only the mean of many is a prediction. A state's shares are as the DFT code divides it among the atoms, and another division would give other shares.", "zero_of_the_shifts": "The blank only adds HfO₂ to HfO₂, which should shift nothing, yet its vacuum step lies 0.26 ± 0.05 V from that of the stack with no layer, for an unknown cause. So the zero of these shifts is unsure by about that much, and those from the blank were mostly more negative than the measured ones. This layer's mean shift is negative from the blank and positive from the stack with no layer, so the calculation doesn't show which way it moves a threshold.", "threshold_shift_of_all_cells_V": {"mean": -0.153, "standard_error": 0.076, "cells": 126, "mean_from_the_stack_with_no_layer": 0.111}, "r2SCAN": {"vacuum_step_hafnia_less_silica_eV": -1.245, "slab_gap_eV": 4.276, "highest_filled_state_shares": {"Si": 0.0, "O": 0.94, "Hf": 0.03, "B": 0.02, "In": 0.01}, "lowest_empty_state_shares": {"Si": 0.07, "O": 0.54, "Hf": 0.1, "B": 0.01, "In": 0.27}, "threshold_shift_V": -0.55, "largest_force_left_eV_per_angstrom": 0.377, "dopants": {"B": {"effective_coordination_number": 2.98, "oxygen_bond_angstrom": 1.376, "share_of_its_oxygens_on_Si": 0.19, "share_of_its_oxygens_on_Hf": 0.62}, "In": {"effective_coordination_number": 3.97, "oxygen_bond_angstrom": 2.066, "share_of_its_oxygens_on_Si": 0.62, "share_of_its_oxygens_on_Hf": 0.25}}, "Si_O_Si_bridges": 45, "oxygens_on_one_Si": 6, "O_O_bonds": 0}, "structure_from_the_learned_potentials": {"cell_angstrom": [10.5, 10.5, 29.0], "elements": "Si O O Si O O Si O O O O O O O O O O O Si Si O Si O O O O Si Si O O Si O O Si Si O Si O Si Si O O O O Si Si O O O O O O O Si Si O O O Si Si Si O O Si O O O Si O O O Si O O O O Hf O O O O Hf O O O O Hf O O O O O O Hf O Hf O O Hf O O O O Hf Hf Hf Hf Hf O Hf Hf Hf Hf O Hf Hf Hf O Hf O O O O Hf O Hf O O O O O O O O O O Hf O O Hf O Hf O O O B B O O O B O O B O B B In In O O O O O", "tags": "00100110100011011001000010011011101100100111100001101101110010010111010111121121111211222212122221221222112121112122112211122111221212221122211211111111111111111111", "positions_angstrom": [[9.808, 4.388, 6.181], [6.827, 3.411, 7.975], [10.133, 7.3, 11.919], [0.954, 9.727, 6.628], [6.502, 7.398, 5.633], [4.737, 6.795, 10.178], [2.974, 4.495, 9.372], [2.878, 5.903, 8.537], [8.774, 8.083, 9.882], [0.759, 0.532, 5.643], [5.803, 4.938, 6.185], [9.678, 7.114, 7.636], [5.533, 5.752, 12.378], [5.233, 0.886, 12.362], [9.866, 4.404, 7.796], [3.072, 8.427, 9.253], [10.194, 1.605, 12.15], [4.779, 7.23, 7.47], [6.358, 0.833, 6.617], [9.164, 1.666, 10.86], [8.28, 4.0, 5.787], [10.03, 7.358, 6.073], [0.396, 3.266, 5.688], [7.738, 0.859, 7.515], [6.456, 4.618, 10.205], [0.888, 8.255, 5.947], [6.811, 3.658, 6.378], [9.894, 8.656, 11.043], [3.167, 9.863, 11.536], [4.859, 0.7, 7.333], [10.36, 4.18, 9.288], [3.115, 6.767, 12.444], [6.381, 3.333, 12.453], [3.263, 0.778, 7.767], [5.83, 3.471, 9.247], [3.354, 4.744, 10.947], [3.914, 7.117, 8.813], [10.159, 9.804, 7.65], [6.229, 1.917, 11.66], [6.037, 6.415, 6.828], [4.265, 3.652, 8.794], [0.285, 4.789, 12.394], [5.796, 2.104, 10.101], [1.474, 3.828, 9.383], [4.188, 6.05, 11.527], [0.844, 1.93, 6.493], [7.196, 6.24, 7.986], [6.655, 10.052, 5.636], [10.175, 5.834, 5.507], [2.884, 1.985, 11.922], [9.942, 5.539, 10.039], [2.39, 1.992, 7.056], [0.828, 9.25, 10.409], [3.607, 0.652, 12.429], [7.415, 8.677, 6.03], [9.404, 9.716, 12.27], [9.523, 3.036, 10.104], [2.876, 0.572, 9.351], [9.21, 0.554, 8.162], [8.287, 7.394, 8.405], [9.654, 0.467, 13.344], [6.299, 2.237, 5.772], [8.869, 8.301, 5.385], [2.428, 9.643, 10.116], [10.222, 1.77, 7.693], [8.192, 5.392, 12.071], [7.753, 1.417, 11.552], [6.713, 4.794, 11.809], [7.6, 8.695, 7.672], [9.228, 0.483, 9.762], [2.43, 9.941, 7.297], [9.756, 5.746, 11.654], [5.458, 5.544, 17.543], [4.857, 0.19, 17.802], [6.235, 5.207, 20.01], [6.286, 8.948, 23.603], [6.559, 3.901, 17.242], [6.485, 7.704, 19.392], [2.788, 8.951, 23.605], [7.421, 5.094, 15.534], [9.878, 10.461, 19.954], [9.999, 9.14, 17.842], [8.252, 4.956, 17.909], [4.533, 6.546, 21.601], [9.627, 2.394, 19.104], [6.294, 0.108, 19.93], [4.531, 2.548, 23.177], [9.785, 6.509, 23.562], [1.035, 9.27, 21.792], [2.785, 3.696, 23.615], [7.171, 2.423, 15.901], [6.282, 1.255, 23.548], [8.142, 10.196, 17.986], [2.785, 10.385, 22.072], [1.027, 1.3, 21.592], [6.287, 10.386, 22.075], [4.531, 1.295, 21.592], [0.183, 3.367, 16.689], [9.786, 10.39, 22.078], [9.786, 8.953, 23.61], [9.722, 5.266, 20.033], [4.536, 9.268, 21.786], [8.035, 1.299, 21.596], [4.537, 7.802, 23.182], [0.968, 1.366, 19.47], [8.132, 1.108, 19.451], [1.032, 2.548, 23.182], [1.303, 4.871, 15.608], [6.28, 3.696, 23.605], [0.013, 4.166, 18.506], [7.964, 6.187, 19.574], [8.436, 6.838, 16.454], [8.038, 7.802, 23.182], [6.869, 8.032, 16.514], [6.283, 5.136, 22.081], [2.784, 5.137, 22.087], [4.77, 6.482, 19.105], [2.83, 8.521, 13.855], [1.036, 7.804, 23.187], [9.783, 1.257, 23.553], [2.917, 4.151, 16.575], [2.877, 0.432, 19.682], [1.578, 3.208, 19.24], [9.785, 5.139, 22.088], [8.038, 6.548, 21.6], [2.932, 9.768, 17.824], [6.726, 2.468, 18.861], [4.55, 3.01, 17.896], [8.036, 4.022, 21.795], [8.039, 9.271, 21.79], [2.744, 6.264, 19.144], [2.785, 6.509, 23.558], [0.355, 0.336, 14.386], [2.781, 1.254, 23.543], [1.034, 4.023, 21.8], [6.288, 6.506, 23.553], [6.274, 9.137, 18.016], [8.962, 7.474, 18.382], [4.53, 4.019, 21.79], [8.033, 2.55, 23.182], [9.782, 3.699, 23.614], [4.872, 1.495, 19.284], [1.457, 8.155, 18.274], [1.031, 6.55, 21.604], [2.754, 1.777, 17.034], [1.724, 6.768, 18.38], [8.622, 4.628, 15.028], [2.722, 9.628, 15.928], [1.513, 3.249, 14.449], [0.925, 5.884, 17.629], [3.358, 3.015, 17.139], [4.297, 8.297, 18.214], [8.365, 1.081, 14.19], [2.667, 7.19, 13.678], [3.271, 0.326, 13.996], [2.924, 9.635, 14.593], [8.045, 2.278, 14.864], [1.357, 3.12, 12.435], [1.116, 1.634, 15.774], [2.126, 6.34, 14.571], [8.79, 3.393, 14.458], [9.675, 8.372, 16.118], [0.865, 0.207, 17.726], [9.678, 5.512, 15.231]]}, "structure_after_r2SCAN": {"cell_angstrom": [10.5, 10.5, 29.0], "elements": "Si O O Si O O Si O O O O O O O O O O O Si Si O Si O O O O Si Si O O Si O O Si Si O Si O Si Si O O O O Si Si O O O O O O O Si Si O O O Si Si Si O O Si O O O Si O O O Si O O O O Hf O O O O Hf O O O O Hf O O O O O O Hf O Hf O O Hf O O O O Hf Hf Hf Hf Hf O Hf Hf Hf Hf O Hf Hf Hf O Hf O O O O Hf O Hf O O O O O O O O O O Hf O O Hf O Hf O O O B B O O O B O O B O B B In In O O O O O", "tags": "00100110100011011001000010011011101100100111100001101101110010010111010111121121111211222212122221221222112121112122112211122111221212221122211211111111111111111111", "positions_angstrom": [[9.808, 4.388, 6.181], [6.827, 3.411, 7.975], [10.215, 7.188, 11.888], [0.954, 9.727, 6.628], [6.502, 7.398, 5.633], [4.76, 6.758, 10.148], [2.975, 4.492, 9.363], [2.878, 5.903, 8.537], [8.806, 8.031, 9.885], [0.759, 0.532, 5.643], [5.803, 4.938, 6.185], [9.678, 7.114, 7.636], [5.55, 5.716, 12.371], [5.311, 0.807, 12.34], [9.866, 4.404, 7.796], [3.115, 8.437, 9.214], [10.329, 1.477, 12.079], [4.779, 7.23, 7.47], [6.358, 0.833, 6.617], [9.219, 1.605, 10.869], [8.28, 4.0, 5.787], [10.03, 7.358, 6.073], [0.396, 3.266, 5.688], [7.738, 0.859, 7.515], [6.463, 4.588, 10.217], [0.888, 8.255, 5.947], [6.811, 3.658, 6.378], [9.981, 8.542, 11.011], [3.263, 9.771, 11.503], [4.859, 0.7, 7.333], [10.369, 4.13, 9.276], [3.168, 6.823, 12.358], [6.39, 3.293, 12.458], [3.263, 0.778, 7.767], [5.835, 3.451, 9.252], [3.352, 4.724, 10.945], [3.914, 7.117, 8.813], [10.159, 9.804, 7.65], [6.285, 1.877, 11.659], [6.037, 6.415, 6.828], [4.265, 3.652, 8.794], [0.28, 4.646, 12.358], [5.846, 2.078, 10.099], [1.49, 3.801, 9.364], [4.223, 6.021, 11.501], [0.844, 1.93, 6.493], [7.196, 6.24, 7.986], [6.655, 10.052, 5.636], [10.175, 5.834, 5.507], [2.944, 1.858, 11.88], [9.942, 5.479, 10.028], [2.39, 1.992, 7.056], [0.886, 9.178, 10.364], [3.69, 0.556, 12.4], [7.415, 8.677, 6.03], [9.548, 9.589, 12.229], [9.564, 2.974, 10.1], [2.885, 0.562, 9.352], [9.21, 0.554, 8.162], [8.287, 7.394, 8.405], [9.928, 0.297, 13.283], [6.299, 2.237, 5.772], [8.869, 8.301, 5.385], [2.469, 9.618, 10.105], [10.222, 1.77, 7.693], [8.216, 5.336, 12.072], [7.822, 1.415, 11.6], [6.731, 4.751, 11.822], [7.6, 8.695, 7.672], [9.21, 0.439, 9.755], [2.43, 9.941, 7.297], [9.781, 5.649, 11.643], [6.029, 5.114, 17.51], [5.592, -0.261, 17.716], [6.991, 4.706, 19.915], [7.044, 8.4, 23.529], [7.167, 3.519, 17.294], [7.226, 7.234, 19.35], [3.546, 8.403, 23.531], [8.088, 4.759, 15.488], [10.612, 9.945, 19.877], [10.738, 8.689, 17.786], [8.912, 4.548, 17.838], [5.291, 5.997, 21.527], [10.385, 1.89, 19.026], [7.04, -0.399, 19.854], [5.289, 2.0, 23.103], [10.542, 5.961, 23.488], [1.793, 8.722, 21.718], [3.542, 3.148, 23.54], [7.602, 2.13, 15.874], [7.04, 0.707, 23.474], [8.878, 9.747, 17.91], [3.543, 9.837, 21.998], [1.785, 0.752, 21.518], [7.045, 9.838, 22.001], [5.288, 0.747, 21.517], [0.899, 2.986, 16.62], [10.544, 9.842, 22.004], [10.544, 8.405, 23.536], [10.453, 4.739, 19.962], [5.294, 8.72, 21.712], [8.793, 0.751, 21.522], [5.294, 7.254, 23.108], [1.712, 0.827, 19.406], [8.865, 0.632, 19.379], [1.79, 2.0, 23.108], [2.008, 4.575, 15.624], [7.037, 3.148, 23.531], [0.802, 3.647, 18.481], [8.717, 5.723, 19.507], [9.154, 6.407, 16.417], [8.795, 7.254, 23.108], [7.591, 7.586, 16.484], [7.041, 4.588, 22.007], [3.541, 4.589, 22.013], [5.485, 6.053, 19.11], [2.49, 8.437, 13.805], [1.793, 7.256, 23.113], [10.541, 0.709, 23.478], [3.622, 3.69, 16.45], [3.635, -0.067, 19.588], [2.354, 2.668, 19.163], [10.543, 4.591, 22.014], [8.796, 6.0, 21.526], [3.679, 9.303, 17.696], [7.432, 1.987, 18.822], [5.175, 2.528, 17.886], [8.793, 3.474, 21.721], [8.797, 8.722, 21.715], [3.46, 5.829, 19.175], [3.543, 5.961, 23.484], [0.674, 0.246, 14.267], [3.539, 0.706, 23.469], [1.792, 3.475, 21.726], [7.046, 5.958, 23.478], [6.996, 8.677, 17.974], [9.726, 7.03, 18.351], [5.288, 3.471, 21.716], [8.791, 2.002, 23.108], [10.54, 3.151, 23.54], [5.598, 0.995, 19.228], [2.211, 7.698, 18.227], [1.789, 6.002, 21.53], [3.461, 1.317, 16.805], [2.465, 6.327, 18.381], [9.27, 4.233, 15.027], [3.548, 9.14, 15.782], [2.066, 3.105, 14.28], [1.673, 5.428, 17.638], [4.048, 2.544, 17.031], [5.033, 7.839, 18.165], [8.621, 0.772, 14.147], [2.741, 7.097, 13.638], [3.401, 0.141, 13.979], [3.154, 9.37, 14.52], [8.475, 1.953, 14.856], [1.438, 3.05, 12.363], [1.84, 1.4, 15.507], [2.605, 6.143, 14.571], [9.363, 2.974, 14.489], [10.424, 7.919, 16.067], [1.652, -0.301, 17.676], [10.371, 5.065, 15.225]]}, "run_times": ["melt and quench of 2 cells with the learned potential PET-MAD, 64 runs (164 atoms): 2,029 to 5,369 s each on 4 vCPUs (AMD EPYC, Intel Xeon).", "r²SCAN relaxation, 127 runs (164 atoms): 110 to 740 s each on 16 vCPUs (AMD EPYC, Intel Xeon).", "HSE06 single point, 4 runs (164 atoms): 589 to 679 s each on 16 vCPUs (AMD EPYC)."]}